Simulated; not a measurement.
{"formula": "BiVO3", "space_group": "P2_1/c", "property": "refractive index and optical absorption", "method": {"name": "r²SCAN+U by independent particles, moved to HSE06's gap, without excitons, local fields, phonons or spin–orbit coupling", "program": "dft", "known_error": "We have no test on magnets, and in our tests on 54 other crystals with direct gaps over 1.2 eV, it missed the refractive index measured below the gap by 3% on average."}, "notes": ["Spin–orbit coupling, which is left out, narrows the band gap by an estimated 0.09 eV, and may move the onsets by as much.", "HSE06 can hold up moments and open a false gap in a compound that is really a metal, as many with one d electron or a mixed valence are.", "The onsets share the error of HSE06's gap. In our tests on seven magnetic oxides of Ti or V, HSE06's gap was 0.9 to 2.2 eV wider than the measured one.", "Coordinates of k are in the reciprocal axes of the conventional cell.", "The remaining notes are on the crystal's structure and ground state.", "In our tests on oxides, the gap in r²SCAN with a U missed measured ones by 0.5 eV on average, and was about as often too wide as too narrow.", "r²SCAN+U can choose the wrong magnetic order, or give one to a crystal that really has none.", "With a U, an order of the d orbitals can distort a crystal far more than it really does."], "caution": "Some of these results are doubtful; see the notes after them.", "structure": {"cell": {"a": 5.436, "b": 5.613, "c": 9.547, "beta": 124.39}, "sites": [["Bi", "4e", 0.2383, 0.0453, 0.7451], ["V", "2a", 0, 0, 0], ["V", "2d", 0.5, 0, 0.5], ["O", "4e", 0.1417, 0.2005, 0.4566], ["O", "4e", 0.2569, 0.7025, 0.4539], ["O", "4e", 0.3513, 0.0267, 0.2553]], "relaxed_in": "r²SCAN+U (U = 1 eV on V)", "starting_structure": "a calculated one from the Materials Project"}, "values": {"refractive_index_at_long_wavelengths": 2.5, "electronic_permittivity": 6.25, "refractive_index_at_589_nm": 2.65, "refractive_index_at_589_nm_by_polarisation": {"nearly perpendicular to the ab plane": 2.53, "at 10° from a": 2.69, "along b": 2.72}, "birefringence_at_long_wavelengths": 0.105, "birefringence_at_589_nm": 0.183, "abbe_number": null, "onset_of_direct_absorption_at_1_per_μm_eV": 2.76, "onset_above_band_gap_eV": 0.27, "onset_of_direct_absorption_at_10_per_μm_eV": 2.94, "direct_absorption_at_589_nm_per_μm": 0, "efficiency_of_an_ideal_solar_cell_0.5_μm_thick_by_direct_absorption_percent": 6.8}, "ground_state": {"method": "r²SCAN+U", "program": "dft", "energy_above_hull_meV_per_atom": 57, "magnetic_order": "antiferromagnetic"}, "notes_on_the_results": {"notes": ["Every transition is moved up by 1.45 eV, which makes the least direct gap 2.75 eV, as in HSE06. The band gap in HSE06 is 2.49 eV, and without phonons nothing is absorbed between the two.", "The transition across r²SCAN+U's least direct gap, at a point near k = (0.29, 0.48, −0.76), is weak: its Kane energy 2|p|²/m is 0.03 eV, as a mean over polarisations. No transition at that point up to 3.0 eV higher has a mean Kane energy of 1 eV.", "Some polarisation reaches 1 per μm at 2.75 eV, and at 2.85 eV all of them do, a spread of 0.10 eV. The first polarisation lies at 4° from a and the last perpendicular to the ab plane, 88° apart.", "Up to 10 eV, the mean ε₂, smoothed, has peaks of 4.0 at 3.1 eV and 10 at 7.0 eV.", "The mean index rises by 0.1789 from 656 to 486 nm, for an Abbe number of 9.2, which doesn't count, since the crystal absorbs at or near those wavelengths.", "Sunlight (AM1.5G) offers 6.3 mA/cm² above the band gap of 2.49 eV, of which a film 500 nm thick on a mirror, with no reflection at its front, absorbs 3.4 by direct transitions. With only the radiative loss of a perfect absorber with that gap, a film's efficiency would be 6.8%. That is as uncertain as the absorption near the edge.", "The shift exceeds the gap that it corrects, so the strength of the absorption near the edge is uncertain. Where that absorption is strong, the index is uncertain too, even at long wavelengths. In a magnet one shift for all transitions is crude, and those within an ion's own shell, which colour many such crystals, are missing. If p, d or f levels of Bi form a band edge, spin–orbit coupling mixes them, which can brighten a weak or forbidden transition, though not one that parity forbids, and can shrink the spread between polarisations.", "The remaining notes are on the crystal's structure and ground state.", "The crystal's relaxation began in space group Pnma with 20 atoms in the primitive cell, and didn't keep that symmetry.", "Another structure of this formula, one built by analogy with a form of BiCrO₃, in space group C2/c, lies 9 meV per atom below the crystal."]}, "run_times": {"this_property": ["HSE06 single point with band energies (20 atoms, 36 k-points, bands at 3 k-points, spin-polarised): 9.3 min on 16 vCPUs (AMD EPYC).", "r²SCAN+U single point with independent-particle optics, 2 runs (20 atoms, 160 k-points, spin-polarised): 97 s (1 k-point for the optics, 46 empty bands) and 26 min (75 empty bands) on 16 vCPUs (AMD EPYC).", "Together these used 9.8 vCPU-hours."]}}